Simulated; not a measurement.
{"formula": "Cu2SiSe3", "space_group": "Cmc2_1", "property": "spin–orbit splittings at the band edges", "method": {"name": "r²SCAN with spin–orbit coupling", "program": "dft", "known_error": "In our tests on 11 semiconductors with no atom heavier than tellurium, r²SCAN's split-off energies were typically 5% under the measured ones (in Carrier and Wei, arXiv:cond-mat/0403409), while its gaps are usually too narrow, and its spin splittings have had only one test against measurement (Sakano et al., arXiv:1205.3005)."}, "notes": ["The bands, and so the gap, were made self-consistent with spin–orbit coupling, with no atom moved.", "Coordinates of k are in the reciprocal axes of the conventional cell.", "The remaining notes are on the crystal's structure and ground state.", "r²SCAN puts Cu's and Ag's filled d levels too high, so such a compound's gap is typically 0.6 to 1.1 eV too narrow, and can close."], "caution": "Some of these results are doubtful; see the notes after them.", "values": {"r²SCAN_gap_without_the_coupling_eV": 0.91, "r²SCAN_gap_with_the_coupling_eV": 0.9, "valence_top_at": "near k = (1, 0.28, 0)", "conduction_bottom_at": "Γ", "valence_spin_splitting_meV": 6, "conduction_spin_splitting_meV": 0, "conduction_spin_splitting_coefficient_α_eV_Å": 0.09}, "structure": {"cell": {"a": 11.557, "b": 6.717, "c": 6.399}, "sites": [["Cu", "8b", 0.1627, 0.1639, 0], ["Si", "4a", 0, 0.3303, 0.4717], ["Se", "4a", 0, 0.3391, 0.8485], ["Se", "8b", 0.1639, 0.1739, 0.3731]], "relaxed_in": "r²SCAN", "starting_structure": "a calculated one from the Open Quantum Materials Database"}, "ground_state": {"method": "r²SCAN", "program": "dft", "energy_above_hull_meV_per_atom": 24, "magnetic_order": "none"}, "notes_on_the_results": {"notes": ["r²SCAN's gap with the coupling, 0.90 eV, is well under HSE06's with spin–orbit coupling, 1.69, which can make the spin splittings many times too large.", "Without the coupling, neither edge is a threefold level that lies clear of the other bands, so no split-off energy is given.", "Spins at the valence edge: the band's two branches lie 6.1 meV apart. The edge is a valley away from the k-points at which time reversal makes them meet, so it has no linear coefficient. Of such points the band comes nearest to the edge at Γ, 53 meV lower, near which its branches part by 2αk, with α of 0.23 eV Å along [0 1 0] and next to nothing across it.", "Spins at the conduction edge: the band's two branches lie within 1 meV of each other. Near Γ they part by 2αk, with a linear coefficient α of 0.09 eV Å across [0 0 1] and next to nothing along it. The spins turn the opposite way to k as k goes round the point, in Dresselhaus's pattern. Their component along any one axis makes up at most 51% of their squared length, with each direction of k weighted by its splitting squared. By the same measure, Rashba's pattern makes up 0%."]}, "run_times": {"this_property": ["r²SCAN+SOC single point with band energies (12 atoms, 72 k-points, with a search for the band edges over many further k-points): 62 s on 16 vCPUs (AMD EPYC)."]}}